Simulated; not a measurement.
{"formula": "Ag2SnSiS4", "space_group": "Pmn2_1", "property": "Seebeck coefficient against doping and temperature", "of": {"carriers": "electrons"}, "method": {"name": "Boltzmann equation at a constant relaxation time, on HSE06's bands with spin–orbit coupling, as our own script fitted them to its levels and r²SCAN's", "program": "The DFT code and BoltzTraP2 26.3.1", "known_error": "In our only tests with gaps over 1 eV in r²SCAN, on three oxides and TiCoSb, whose gaps reach 2.2 eV, it fell short of all 14 measured coefficients, typically by a third. Our checks add no k-points between the lines that a note describes, so a value can occasionally be off by several times what they show, above all where many bands cross near an edge, as in a supercell."}, "notes": ["Each mass is that of one parabolic band with as many electrons and the same conductivity or Seebeck coefficient.", "The values without an axis are for grains of all orientations side by side.", "While one sign of carrier conducts, the coefficient depends on how the relaxation time changes with energy, and not on its length. The second set of values has scattering in proportion to the density of states, which in doped crystals missed measurements by more, nearly always falling short, and sometimes had the wrong sign.", "The highest power factor is sought among the dopings of 10¹⁷ to 10²¹ per cm³ that give the coefficient the carriers' own sign, and leave the Fermi level within 0.5 eV of the gap.", "Doping only moves the Fermi level in the static crystal's bands, which is crude at 10²¹ per cm³. Phonon drag and polarons are left out, and whether the crystal can be so doped or so heated isn't calculated.", "The remaining notes are on the crystal's structure and ground state.", "r²SCAN puts Cu's and Ag's filled d levels too high, so such a compound's gap is typically 0.6 to 1.1 eV too narrow, and can close."], "structure": {"cell": {"a": 9.064, "b": 6.502, "c": 6.184}, "sites": [["Ag", "4b", 0.2521, 0.2034, 0], ["Sn", "2a", 0, 0.2665, 0.4628], ["Si", "2a", 0, 0.6645, 1.0016], ["S", "2a", 0, 0.3521, 0.8879], ["S", "2a", 0, 0.6562, 0.3525], ["S", "4b", 0.1954, 0.8149, 0.9045]], "relaxed_in": "r²SCAN", "starting_structure": "a calculated one from the Alexandria database"}, "values": {"net_doping_per_cm3": [1e+18, 1e+19, 1e+20, 1e+21], "seebeck_coefficient_microvolt_per_K": {"300 K": [-528, -332, -157, -44], "600 K": [-628, -431, -239, -87], "900 K": [-686, -488, -293, -121]}, "seebeck_coefficient_with_scattering_by_density_of_states_microvolt_per_K": {"300 K": [-465, -270, -101, 6], "600 K": [-558, -360, -171, -24], "900 K": [-614, -416, -222, -59]}, "seebeck_coefficient_by_axis_microvolt_per_K": {"a": {"300 K": [-522, -326, -151, -30], "600 K": [-616, -418, -226, -59], "900 K": [-665, -467, -272, -93]}, "b": {"300 K": [-543, -348, -172, -48], "600 K": [-646, -448, -255, -93], "900 K": [-700, -502, -306, -129]}, "c": {"300 K": [-526, -331, -155, null], "600 K": [-628, -431, -240, -96], "900 K": [-690, -492, -298, -130]}}, "conductivity_over_relaxation_time_1e18_per_ohm_m_s": {"300 K": [0.043, 0.43, 4.2, 30], "600 K": [0.038, 0.37, 3.6, 27], "900 K": [0.031, 0.31, 3.0, 24]}, "conductivity_over_relaxation_time_by_axis_1e18_per_ohm_m_s": {"a": {"300 K": [0.039, 0.38, 3.6, 23], "600 K": [0.032, 0.31, 3.0, 19], "900 K": [0.024, 0.24, 2.3, 16]}, "b": {"300 K": [0.022, 0.22, 2.3, 21], "600 K": [0.022, 0.22, 2.2, 19], "900 K": [0.02, 0.2, 2.0, 16]}, "c": {"300 K": [0.068, 0.68, 6.6, null], "600 K": [0.059, 0.59, 5.7, 42], "900 K": [0.049, 0.49, 4.8, 39]}}, "fermi_level_above_the_conduction_band_bottom_eV": {"300 K": [-0.09, -0.03, 0.05, 0.22], "600 K": [-0.25, -0.12, 0.0, 0.2], "900 K": [-0.43, -0.25, -0.06, 0.17]}, "conductivity_mass_in_electron_masses": {"300 K": [0.66, 0.66, 0.68, 0.95], "600 K": [0.75, 0.75, 0.78, 1.1], "900 K": [0.91, 0.91, 0.93, 1.2]}, "seebeck_mass_in_electron_masses": {"300 K": [1.3, 1.3, 1.4, 1.5], "600 K": [1.4, 1.4, 1.4, 1.5], "900 K": [1.5, 1.5, 1.5, 1.5]}, "highest_power_factor_over_relaxation_time_1e10_W_per_m_K2_s": {"300 K": 11, "600 K": 25, "900 K": 38}, "doping_at_that_power_factor_per_cm3": {"300 K": 2e+20, "600 K": 3e+20, "900 K": 5e+20}, "seebeck_coefficient_at_that_power_factor_microvolt_per_K": {"300 K": -127, "600 K": -154, "900 K": -165}, "gap_of_these_bands_eV": 2.39}, "ground_state": {"method": "r²SCAN", "program": "dft", "energy_above_hull_meV_per_atom": 11, "magnetic_order": "none"}, "notes_on_the_results": {"notes": ["The bands are r²SCAN's, corrected by a fit to HSE06's own levels at 38 k-points. Near the edges the fit misses a point that is left out of it by about 5 meV, on average.", "The bands have a gap of 2.39 eV, against a gap of 1.95 eV in r²SCAN with spin–orbit coupling.", "Within 0.3 eV of their bottom, the conduction bands have minima at a point near k = (0, 0.43, 0.38) (2 valleys, in one spin–orbit branch), at a point near k = (0, 0.5, 0.38) (2 valleys, in one spin–orbit branch, 0.01 eV higher) and at the zone-boundary point k = (0, 0.5, 0) (one valley, 0.05 eV higher). Here k is in the reciprocal axes of the conventional cell. Valleys with a barrier of under 15 meV between them count as one. Where the coupling parts the spins, a valley that is named for a point may lie beside it. Where two bands cross, the interpolation can make the crossing look like a valley.", "The sums count the calculated bands' states within 1.2 eV of the band edges, with BoltzTraP2's limit on the Fermi function's argument (fd._FD_XMAX) set to 60. For the second set, our script finds the mean squared velocity at each energy in bins of 0.005 meV, on up to eight randomly shifted k-meshes.", "BoltzTraP2 interpolated the bands from 1,781 k-points that symmetry leaves distinct, and misses further points near the edges by about 2 meV. The crystal's lattice planes lie up to 9.1 Å apart, so each k-point near a band edge was put on a line of 16 across the zone, at right angles to those planes. As a check, the sums were repeated with lines of half as many, and with a Fourier series that is smoother from one line to the next, each time with other random shifts. That changes the given tables of Seebeck coefficients and conductivities by 5% or less, with a coefficient's size taken as at least 86 μV/K and at most 500. Any that it changes by over 5%, or doesn't give, is null, as is an axis's coefficient wherever its conductivity is. So is any mass or power factor that rests on one, or itself changes by over 10%, or whose best doping isn't settled."]}, "run_times": {"this_property": ["r²SCAN+SOC single point with band energies, 11 runs (16 atoms, 24 k-points): from 12 s (bands at 14 k-points) to 83 s (bands at 84 k-points) on 16 vCPUs, summing to 7.2 min.", "Gaussian-process model of a hybrid's correction to the bands, 3 runs: 4 to 5 s each on 4 vCPUs (Intel Xeon), summing to 14 s.", "HSE06+SOC single point with band energies, 4 runs (16 atoms, 18 k-points, light settings): from 2.1 min (bands at 6 k-points) to 4.9 min (bands at 9 k-points) on 32 vCPUs (Intel Xeon), summing to 13 min.", "r²SCAN+SOC single point with band energies, 15 runs (16 atoms, 24 k-points): from 64 s (bands at 91 k-points) to 5.3 min (bands at 92 k-points) on 16 vCPUs (Intel Xeon), summing to 50 min.", "BoltzTraP2, band interpolation and Boltzmann transport, 3 runs (16 atoms, 24 bands): from 43 s (983 irreducible k-points) to 59 s (1,781 irreducible k-points) on 4 vCPUs (AMD EPYC), summing to 2.5 min.", "BoltzTraP2, band interpolation and search for valleys (16 atoms, 24 bands, 420 irreducible k-points): 10 s on 4 vCPUs (AMD EPYC).", "Together these used 23 vCPU-hours."]}}